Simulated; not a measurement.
{"formula": "K2PdF6", "space_group": "P-3m1", "property": "band gap under pressure", "method": {"name": "r²SCAN, from cells of slightly less and more volume with the shape and atoms relaxed, at 0 K", "program": "dft", "known_error": "In our tests of r²SCAN on nine mostly stiff crystals without moments, the gap's dE/d ln V was on average 1.0 eV from the measured one and its dE/dP 7 meV per GPa, though a soft crystal's error per GPa can be many times that."}, "notes": ["The remaining notes are on the crystal's structure and ground state.", "In our tests on compounds of Rh, Ir, Pd, Pt or Au with oxygen or a halogen, the gap in r²SCAN was typically 30 to 50% narrower than HSE06's, which may itself be too wide."], "caution": "Some of these results are doubtful; see the notes after them.", "values": {"gap_slope_with_pressure_meV_per_GPa": -2.9, "gap_slope_with_log_volume_eV": 0.09, "least_direct_gap_slope_with_log_volume_eV": 0.08, "hydrostatic_bulk_modulus_GPa": 32.3}, "structure": {"cell": {"a": 5.709, "c": 4.616}, "sites": [["K", "2d", "1/3", "2/3", 0.2835], ["Pd", "1a", 0, 0, 0], ["F", "6i", 0.1627, 0.8373, 0.7736]], "relaxed_in": "r²SCAN", "starting_structure": "a calculated one from the Materials Project"}, "ground_state": {"method": "r²SCAN", "program": "dft", "energy_above_hull_meV_per_atom": 0, "band_gap_eV": 2.61, "magnetic_order": "none"}, "notes_on_the_results": {"notes": ["With 2% less and more volume (steps of 0.02 in ln V), and the shape and atoms relaxed, the pressure changes by +0.69 and −0.60 GPa, which is a bulk modulus of 32.3 GPa. Each 1% of volume changes a by 0.26% and c by 0.47%.", "The r²SCAN gap changes by −1 meV when squeezed and by +3 meV when stretched, so dE/d ln V is 0.09 eV and dE/dP is −2.9 meV per GPa. The two sides differ, so that slope is rough.", "The gap stays direct, so the least direct gap has nearly the same slope.", "A slope of under 1 eV in the volume is within the method's error, so even its sign is unsure.", "The remaining notes are on the crystal's structure and ground state.", "Learned potentials relaxed some other structures of this formula and put them higher, and DFT didn't calculate them, so one may still be lower."]}, "run_times": {"this_property": ["r²SCAN relaxation in a fixed cell, 5 runs (9 atoms, 384 k-points): from 6 s (1 step) to 12 s (4 steps) on 16 vCPUs (AMD EPYC), summing to 41 s.", "r²SCAN single point with band energies, 3 runs (9 atoms, 80 k-points, bands at 59 k-points): 8 s each on 4 vCPUs (AMD EPYC), summing to 24 s.", "Together these used 13 vCPU-minutes."]}}